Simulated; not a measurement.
{"formula": "La3Ta2N6", "space_group": "I4/mmm", "property": "optical response and colour of a metal", "method": {"name": "r²SCAN", "program": "dft", "known_error": "In our tests on 21 metals, its reflectance near 633 nm missed the measured one by 4 percentage points in the median, but by 19 to 28 in copper, TiN and AuAl₂, and in an earlier test by 38 in VN."}, "notes": ["The spectrum is that of independent particles, without local fields or spin–orbit coupling. The free electrons' damping isn't calculated, but taken as 0.1 eV. The transitions between bands are smeared by 0.1 eV, and their lifetimes, which would smooth peaks and dips, are left out.", "A reflectance is a flat surface's at normal incidence, and the colour is that of its mirror reflection in daylight. They and ε are means over polarisations. The film is free-standing and has that mean ε, and the sunlight is AM1.5G. The sphere is far smaller than the wavelength, and a value for a range is a mean over photon energy.", "r²SCAN misplaces the f levels of La, so the transitions from or to them are unreliable.", "The lowest plasmon is taken as the first energy at which ε₁ rises through zero with an ε₂ under 2, or under 5 if that zero is sharp. The strongest peak of energy loss can lie far higher."], "structure": {"cell": {"a": 4.07, "c": 20.177}, "sites": [["La", "2a", 0, 0, 0], ["La", "4e", 0, 0, 0.1805], ["Ta", "4e", 0, 0, 0.3988], ["N", "4e", 0, 0, 0.3024], ["N", "8g", 0, 0.5, 0.0861]], "relaxed_in": "r²SCAN", "starting_structure": "a measured one from the Crystallography Open Database"}, "values": {"unscreened_plasma_energy_of_free_electrons_eV": 2.81, "least_unscreened_plasma_energy_over_polarisations_eV": 0.36, "polarisation_of_plasmon_and_onset": "across c", "lowest_plasmon_eV": 1.19, "interband_onset_eV": null, "width_of_clear_window_above_plasmon_eV": 0.99, "reflectance_percent": {"450 nm": 27, "550 nm": 28, "633 nm": 23, "650 nm": 23}, "permittivity_at_633_nm": {"ε1": 7.8, "ε2": 1.7}, "interband_ε2": {"0.5 eV": 0.82, "0.75 eV": 0.74, "1 eV": 1.3, "1.25 eV": 2.4, "1.5 eV": 2.1, "2 eV": 1.5, "3 eV": 4.5, "5 eV": 8.9}, "colour_CIELAB": {"L*": 59, "a*": -7, "b*": -1, "C*": 7}, "sunlight_absorbed_by_an_opaque_piece_percent": 69, "daylight_through_a_10_nm_film_percent": 66, "width_of_hyperbolic_range_eV": 0.76, "absorption_of_a_small_sphere_in_water_um2_per_um3": {"400 to 700 nm": 4.9, "700 to 1350 nm": 9.4}, "mean_interband_ε2_from_800_to_2500_nm": 1.5}, "ground_state": {"method": "r²SCAN", "program": "dft", "energy_above_hull_meV_per_atom": 0, "magnetic_order": "none"}, "notes_on_the_results": {"notes": ["The free electrons' plasma energy is 2.81 eV (3.4 across c and 0.4 along c). The plasmon is given for light polarised across c, where the crystal conducts best. With the transitions between bands, the lowest plasmon lies at 1.19 eV, where that polarisation's ε₁ rises through zero and ε₂, with the free electrons' part, is 1.5. By axis, the lowest plasmons are: 1.19 eV across c and none under 8 eV (a zero at 6.74 eV is too damped) along c.", "Up to 8 eV, the mean ε₂ of the transitions between bands has local peaks of 2.5 at 1.3 eV, 5.2 at 2.5 eV and 11 at 4.4 eV. For light polarised across c, the ε₂ of the transitions between bands is already over 1 at 0.3 eV, the lowest energy that is looked at, so no onset is given. But it falls under 1 higher up. Counting only energies below 5 eV, it stays there longest from 1.10 eV, and that stretch ends at 2.18 eV. It stays under 1 from the plasmon up to 2.18 eV, which is a clear window of 0.99 eV.", "At 633 nm, depending on the polarisation, it reflects 22% across c and 27% along c, a contrast of 5 points.", "Between 0.5 and 5 eV, a small sphere of it in water absorbs with its most prominent peak at 1.01 eV, where its cross-section for each volume is 31 μm² per μm³ and ε is −3.2 + 2.3i for the polarisation that absorbs most. By 5 eV that cross-section has risen further, to 39. The sphere's plasmon needs ε₁ near −3.5 and a small ε₂.", "From 0.3 eV, the lowest energy that is looked at, to 1.06 eV the crystal is hyperbolic: ε₁ is negative for one polarisation and positive for another, and in both larger in size than ε₂. The loss matters least at 0.54 eV, where ε is −32 + 8.5i across c and 11 + 0.19i along c. Its upper end is set by the negative ε₁, where ε is −2.0 + 2.0i across c."]}, "run_times": {"this_property": ["r²SCAN single point with independent-particle optics (11 atoms, 512 k-points, 97 empty bands): 30 min on 4 vCPUs (AMD EPYC)."]}}